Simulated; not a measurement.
{"formula": "AuSnSe", "space_group": "Pnma", "property": "Bader charges", "method": {"name": "r²SCAN+rVV10, with Bader's analysis of the density", "program": "our DFT code", "known_error": "In our tests on over 100 crystals, our DFT code's and VASP's mean charges of an element differed by 0.01 e in the median, and by about 0.3 e at most, in perchlorates, where our DFT code's match a calculation with all the electrons."}, "notes": ["A Bader charge is not an oxidation state: in a salt it's usually smaller, and in an alloy it also counts how the atoms share the space.", "Our own script averages the atoms' charges, and gives any maximum of the density on a bond between two like atoms of a non-metal or metalloid to those atoms.", "Electrons between the atoms, as in an electride, count as an atom's unless the density has a maximum there.", "The values leave out spin–orbit coupling."], "structure": {"cell": {"a": 7.016, "b": 5.961, "c": 6.92}, "sites": [["Au", "4c", 0.0022, 0.25, 0.0029], ["Sn", "4c", 0.1468, 0.25, 0.6441], ["Se", "4c", 0.368, 0.25, 0.1325]], "relaxed_in": "r²SCAN+rVV10", "starting_structure": "a calculated one from the Alexandria database"}, "values": {"mean_charges_e": {"Au": -0.29, "Sn": 0.95, "Se": -0.65}, "mean_basin_volumes_Å3": {"Au": 23.4, "Sn": 22.0, "Se": 27.0}}, "ground_state": {"method": "r²SCAN+rVV10", "program": "our DFT code", "energy_above_hull_meV_per_atom": 80, "magnetic_order": "none"}, "run_times": {"this_property": ["Our DFT code, r²SCAN+rVV10 single point with Bader charges (12 atoms, 300 k-points): 19 s on 16 vCPUs (Intel Xeon)."]}}